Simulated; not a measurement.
{"material": "CuAu(101) on HfSiO₄(101) (zircon structure)", "family": "metal films on oxides and halides", "design": {"metal": "CuAu(101)", "substrate": "HfSiO4(101)"}, "interface": "CuAu(101) on HfSiO₄(101) (zircon structure)", "metal_structure": "L1₀", "model": "A clean film on a clean face, at 0 K. It is strained to a common cell with at least six of its atoms to a layer, and never to a smaller one or a multiple of that, even where the two lattices match, so it usually meets the face at many different sites. The work of adhesion is the work to part them, or twice the metal's surface energy if that is less. The contact angle follows from it by the Young–Dupré equation.", "method": "r²SCAN+rVV10 with PAW at 450 eV, in the DFT code. The learned potential PET-MAD searched for the face's reconstruction and the film's placing, and DFT relaxed the lowest that it found, with the ceramic's lower half held and the film's outer layers rigid. There is no dipole correction. Each material's crystal and surface energy, and an insulator's band edges, were calculated once beforehand, and aren't among this design's timed runs.", "check_against_measurements": {"summary": "The work of adhesion was compared with published wetting, mostly read at second hand (Harding 1970, Ogino 1973, Li 1992, Gladkikh 2015, and others). Nearly all is of liquid drops, whose works were divided by 0.78, the median ratio of the liquids' measured tensions to the calculated surface energies. On 46 pairs, changes were 0.73 J/m² off, against 0.84 for predicting none, but changes of substrate alone were no better than predicting none, and Fe, Co and Ni on silica came out about 1 J/m² too low. So the least change is supported only for a change of metal. A single contact angle, fitted to all pairs, does better, at 0.60. Pairs that reacted in the laboratory were left out, though some are allowed here, such as Ti on MgO. The angle was not scored, and the height and the barrier are unchecked. Three pairs that were found later, on Y₂O₃ and BaTiO₃, were missed by 0.4 to 0.6 J/m², and leave those figures nearly as they are. Only 16 of the listed crystals were compared, so the rest are unchecked, as are films of Sb, Bi and compounds.", "properties": {"work of adhesion": {"bar": "missed, with an error in a change of 0.73 J/m² where at most 0.45 was allowed, and 73% of signs right where 80% were needed", "least_change_taken_as_resolved": "0.8 J/m²"}}, "failed": {"a work of adhesion's change between two substrates": "an error in a change of 0.68 J/m², against a bar of 0.45 and 0.60 for predicting no change"}}, "warnings": ["The film is perfectly ordered, and none of its elements is let gather at a face. Its contact angle is only formal."], "work_of_adhesion_J_per_m2": 0.99, "work_to_part_J_per_m2": 0.99, "work_to_part_before_sides_relax_J_per_m2": 1.37, "work_to_part_by_PET_MAD_J_per_m2": 0.6, "given_back_as_sides_relax_J_per_m2": {"film": 0.21, "ceramic": 0.17}, "contact_angle_degrees": 107, "metal_surface_energy_J_per_m2": 1.41, "ceramic_surface_energy_mean_of_both_faces_J_per_m2": 2.01, "first_layer_above_highest_ceramic_atom_angstrom": 2.3, "first_layer_to_nearest_ceramic_atom": {"Au–Hf": {"least_angstrom": 2.8, "mean_angstrom": 3.31, "film_atoms": 7, "film_atoms_near_the_least": 2, "near_means_within_angstrom": 0.35}, "Au–O": {"least_angstrom": 2.75, "mean_angstrom": 3.1, "film_atoms": 7, "film_atoms_near_the_least": 3, "near_means_within_angstrom": 0.35}, "Au–Si": {"least_angstrom": 3.52, "mean_angstrom": 3.94, "film_atoms": 7, "film_atoms_near_the_least": 4, "near_means_within_angstrom": 0.35}, "Cu–Hf": {"least_angstrom": 2.79, "mean_angstrom": 3.14, "film_atoms": 7, "film_atoms_near_the_least": 3, "near_means_within_angstrom": 0.35}, "Cu–O": {"least_angstrom": 2.04, "mean_angstrom": 2.66, "film_atoms": 7, "film_atoms_near_the_least": 3, "near_means_within_angstrom": 0.35}, "Cu–Si": {"least_angstrom": 3.01, "mean_angstrom": 3.73, "film_atoms": 7, "film_atoms_near_the_least": 2, "near_means_within_angstrom": 0.35}}, "in_the_top_angstrom_of_a_cell_of_the_bare_face": "4 O, 1 Hf and 1 Si", "area_angstrom2": 87.4, "film_principal_strains": [0.0335, -0.0643], "angle_as_laid_between_film_shortest_in_plane_bond_and_face_shortest_repeat_degrees": 0.0, "k_mesh": [5, 2, 1], "electron_barrier_with_HSE06_edges_eV": 4.13, "ceramic_HSE06_gap_on_its_mesh_eV": 7.3, "barrier_range_over_the_middle_atoms_eV": 1.05, "barrier_definition": "The bulk's HSE06 conduction edge, lined up on the electrostatic potential at the slab's middle atoms, less the slab's r²SCAN+rVV10 Fermi level. The range is the span of those atoms' line-ups. That span is between single sites of a thin, relaxed slab, and isn't the mean's error. In 173 test designs the innermost atoms alone moved the mean by at most about 0.25 eV.", "bulk_HSE06_and_r2SCAN_edges_seconds_on_16_CPUs": 36, "crystals": ["CuAu is indexed in P4/mmm, with a = 2.845 Å, c = 3.533 Å, as DFT relaxed it. It started from the Crystallography Open Database's entry 9004223, which PET-MAD relaxed first."], "structure_relaxed_by_PET_MAD": {"cell_angstrom": [[5.518, 0.0, 0.0], [0.684, 15.834, 0.0], [0.0, 0.0, 27.545]], "elements": ["Hf", "Hf", "Hf", "O", "O", "O", "O", "O", "O", "O", "O", "O", "O", "O", "O", "Si", "Si", "Si", "Si", "Si", "Si", "O", "O", "O", "O", "O", "O", "O", "O", "O", "O", "O", "O", "Hf", "Hf", "Hf", "Hf", "Hf", "Hf", "O", "O", "O", "O", "O", "O", "O", "O", "O", "O", "O", "O", "Si", "Si", "Si", "Si", "Si", "Si", "O", "O", "O", "O", "O", "O", "O", "O", "O", "O", "O", "O", "Hf", "Hf", "Hf", "Cu", "Cu", "Cu", "Cu", "Cu", "Cu", "Cu", "Au", "Au", "Au", "Au", "Au", "Au", "Au", "Cu", "Cu", "Cu", "Cu", "Cu", "Cu", "Cu", "Au", "Au", "Au", "Au", "Au", "Au", "Au", "Cu", "Cu", "Cu", "Cu", "Cu", "Cu", "Cu", "Au", "Au", "Au", "Au", "Au", "Au", "Au", "Cu", "Cu", "Cu", "Cu", "Cu", "Cu", "Cu", "Au", "Au", "Au", "Au", "Au", "Au", "Au"], "positions_angstrom": [[0.787, 1.461, 5.626], [4.694, 6.739, 5.626], [3.083, 12.017, 5.626], [1.772, 3.197, 5.501], [5.679, 8.475, 5.501], [4.068, 13.753, 5.501], [3.321, 5.29, 5.5], [1.71, 10.568, 5.5], [4.933, 0.012, 5.5], [4.683, 2.662, 5.895], [3.071, 7.94, 5.895], [1.46, 13.218, 5.895], [2.343, 0.309, 6.289], [0.731, 5.587, 6.289], [4.638, 10.865, 6.289], [2.073, 4.594, 6.246], [0.462, 9.872, 6.246], [4.368, 15.15, 6.246], [4.738, 2.62, 7.476], [3.127, 7.898, 7.476], [1.516, 13.176, 7.476], [0.556, 1.631, 7.64], [4.463, 6.909, 7.64], [2.851, 12.187, 7.64], [2.191, 4.507, 7.919], [0.579, 9.785, 7.919], [4.486, 15.063, 7.919], [3.47, 2.039, 8.279], [1.858, 7.317, 8.279], [5.765, 12.595, 8.279], [4.924, 4.003, 8.279], [3.313, 9.281, 8.279], [1.701, 14.559, 8.279], [2.064, 0.515, 8.593], [0.452, 5.793, 8.593], [4.359, 11.071, 8.593], [3.142, 3.802, 9.645], [1.535, 9.075, 9.652], [5.448, 14.348, 9.643], [0.308, 0.295, 10.071], [4.204, 5.568, 10.012], [2.62, 10.849, 10.01], [1.783, 2.233, 10.05], [5.653, 7.54, 10.006], [4.062, 12.816, 10.001], [1.409, 5.055, 10.318], [5.383, 10.402, 10.338], [3.714, 15.546, 10.319], [4.687, 2.697, 10.671], [3.03, 7.951, 10.642], [1.433, 13.227, 10.671], [0.48, 1.705, 10.859], [4.353, 6.98, 10.792], [2.769, 12.255, 10.789], [1.487, 5.0, 11.973], [5.475, 10.247, 11.982], [3.877, 15.512, 11.959], [2.811, 4.013, 11.97], [1.263, 9.259, 11.96], [5.192, 14.526, 11.987], [0.537, 1.695, 12.479], [4.413, 6.926, 12.388], [2.858, 12.238, 12.383], [0.21, 4.356, 12.719], [4.159, 9.626, 12.639], [2.638, 14.902, 12.825], [3.411, 1.13, 12.58], [1.765, 6.401, 12.7], [5.776, 11.58, 12.884], [4.318, 2.915, 12.722], [2.802, 8.14, 12.739], [1.212, 13.396, 12.755], [6.441, 1.738, 14.546], [8.501, 15.331, 14.824], [10.526, 4.088, 15.28], [7.474, 8.623, 15.37], [8.969, 6.369, 15.296], [5.916, 10.956, 14.983], [9.949, 13.144, 15.243], [7.712, 4.069, 15.276], [9.164, 1.826, 15.327], [6.208, 6.374, 15.244], [8.664, 10.888, 15.247], [10.206, 8.638, 15.259], [7.206, 13.146, 15.512], [5.7, 15.364, 15.246], [8.239, 2.862, 17.609], [10.427, 16.438, 17.608], [6.719, 5.12, 17.526], [9.28, 9.667, 17.546], [10.762, 7.375, 17.517], [7.893, 11.874, 17.641], [6.36, 14.3, 17.67], [5.49, 2.826, 17.532], [7.689, 16.493, 17.052], [9.491, 5.102, 17.555], [6.478, 9.671, 17.514], [7.987, 7.375, 17.606], [10.599, 11.948, 17.496], [9.074, 14.214, 17.531], [5.792, 1.48, 19.829], [7.955, 15.052, 19.829], [9.832, 3.742, 19.829], [6.874, 8.266, 19.829], [8.353, 6.004, 19.829], [10.913, 10.528, 19.829], [9.434, 12.79, 19.829], [7.072, 3.742, 19.83], [8.552, 1.48, 19.83], [5.594, 6.004, 19.83], [8.154, 10.528, 19.83], [9.633, 8.266, 19.83], [6.675, 12.79, 19.83], [10.714, 15.052, 19.83], [7.382, 2.37, 22.045], [9.544, 15.942, 22.045], [5.903, 4.632, 22.045], [8.463, 9.156, 22.045], [9.942, 6.894, 22.045], [6.984, 11.418, 22.045], [11.024, 13.68, 22.045], [10.141, 2.37, 22.046], [6.785, 15.942, 22.046], [8.662, 4.632, 22.046], [5.704, 9.156, 22.046], [7.183, 6.894, 22.046], [9.743, 11.418, 22.046], [8.264, 13.68, 22.046]]}, "structure_relaxed_by_DFT": {"cell_angstrom": [[5.518, 0.0, 0.0], [0.684, 15.834, 0.0], [0.0, 0.0, 27.545]], "elements": ["Hf", "Hf", "Hf", "O", "O", "O", "O", "O", "O", "O", "O", "O", "O", "O", "O", "Si", "Si", "Si", "Si", "Si", "Si", "O", "O", "O", "O", "O", "O", "O", "O", "O", "O", "O", "O", "Hf", "Hf", "Hf", "Hf", "Hf", "Hf", "O", "O", "O", "O", "O", "O", "O", "O", "O", "O", "O", "O", "Si", "Si", "Si", "Si", "Si", "Si", "O", "O", "O", "O", "O", "O", "O", "O", "O", "O", "O", "O", "Hf", "Hf", "Hf", "Cu", "Cu", "Cu", "Cu", "Cu", "Cu", "Cu", "Au", "Au", "Au", "Au", "Au", "Au", "Au", "Cu", "Cu", "Cu", "Cu", "Cu", "Cu", "Cu", "Au", "Au", "Au", "Au", "Au", "Au", "Au", "Cu", "Cu", "Cu", "Cu", "Cu", "Cu", "Cu", "Au", "Au", "Au", "Au", "Au", "Au", "Au", "Cu", "Cu", "Cu", "Cu", "Cu", "Cu", "Cu", "Au", "Au", "Au", "Au", "Au", "Au", "Au"], "positions_angstrom": [[0.787, 1.461, 5.626], [4.694, 6.739, 5.626], [3.083, 12.017, 5.626], [1.772, 3.197, 5.501], [5.679, 8.475, 5.501], [4.068, 13.753, 5.501], [3.321, 5.29, 5.5], [1.71, 10.568, 5.5], [4.933, 0.012, 5.5], [4.683, 2.662, 5.895], [3.071, 7.94, 5.895], [1.46, 13.218, 5.895], [2.343, 0.309, 6.289], [0.731, 5.587, 6.289], [4.638, 10.865, 6.289], [2.073, 4.594, 6.246], [0.462, 9.872, 6.246], [4.368, 15.15, 6.246], [4.738, 2.62, 7.476], [3.127, 7.898, 7.476], [1.516, 13.176, 7.476], [0.556, 1.631, 7.64], [4.463, 6.909, 7.64], [2.851, 12.187, 7.64], [2.191, 4.507, 7.919], [0.579, 9.785, 7.919], [4.486, 15.063, 7.919], [3.47, 2.039, 8.279], [1.858, 7.317, 8.279], [5.765, 12.595, 8.279], [4.924, 4.003, 8.279], [3.313, 9.281, 8.279], [1.701, 14.559, 8.279], [2.064, 0.515, 8.593], [0.452, 5.793, 8.593], [4.359, 11.071, 8.593], [3.144, 3.799, 9.649], [1.536, 9.071, 9.657], [5.451, 14.344, 9.649], [0.305, 0.296, 10.066], [4.196, 5.57, 9.996], [2.618, 10.849, 10.001], [1.78, 2.232, 10.044], [5.644, 7.542, 9.997], [4.06, 12.814, 9.99], [1.398, 5.055, 10.309], [5.382, 10.409, 10.328], [3.703, 15.533, 10.31], [4.685, 2.698, 10.658], [3.02, 7.948, 10.626], [1.433, 13.225, 10.663], [0.475, 1.708, 10.855], [4.342, 6.98, 10.782], [2.767, 12.255, 10.78], [1.473, 5.0, 11.967], [5.472, 10.245, 11.973], [3.881, 15.505, 11.951], [2.804, 4.016, 11.952], [1.264, 9.257, 11.945], [5.2, 14.522, 11.97], [0.531, 1.695, 12.476], [4.39, 6.915, 12.378], [2.858, 12.24, 12.375], [0.198, 4.338, 12.7], [4.153, 9.611, 12.609], [2.653, 14.896, 12.836], [3.409, 1.137, 12.536], [1.746, 6.406, 12.682], [5.779, 11.576, 12.87], [4.296, 2.915, 12.718], [2.798, 8.136, 12.739], [1.222, 13.389, 12.76], [6.496, 1.717, 14.469], [8.549, 15.307, 14.827], [10.543, 4.107, 15.245], [7.494, 8.635, 15.356], [9.01, 6.363, 15.258], [5.939, 10.94, 14.954], [9.966, 13.136, 15.205], [7.737, 4.052, 15.27], [9.202, 1.819, 15.328], [6.259, 6.376, 15.242], [8.69, 10.881, 15.265], [10.237, 8.635, 15.258], [7.212, 13.131, 15.51], [5.733, 15.361, 15.258], [8.289, 2.885, 17.604], [10.489, 16.469, 17.606], [6.766, 5.137, 17.508], [9.345, 9.691, 17.549], [10.818, 7.398, 17.515], [7.972, 11.915, 17.633], [6.44, 14.342, 17.668], [5.527, 2.862, 17.494], [7.729, 16.537, 17.026], [9.523, 5.132, 17.524], [6.524, 9.7, 17.486], [8.027, 7.397, 17.566], [10.657, 11.987, 17.47], [9.122, 14.254, 17.467], [5.765, 1.466, 19.766], [7.928, 15.038, 19.766], [9.804, 3.728, 19.766], [6.846, 8.252, 19.766], [8.326, 5.99, 19.766], [10.886, 10.514, 19.766], [9.407, 12.776, 19.766], [7.045, 3.728, 19.766], [8.524, 1.466, 19.766], [5.566, 5.99, 19.766], [8.127, 10.514, 19.766], [9.606, 8.252, 19.766], [6.648, 12.776, 19.766], [10.687, 15.038, 19.766], [7.354, 2.356, 21.982], [9.517, 15.928, 21.982], [5.875, 4.618, 21.982], [8.436, 9.142, 21.982], [9.915, 6.88, 21.982], [6.957, 11.404, 21.982], [10.996, 13.666, 21.982], [10.114, 2.356, 21.982], [6.758, 15.928, 21.982], [8.634, 4.618, 21.982], [5.676, 9.142, 21.982], [7.156, 6.88, 21.982], [9.716, 11.404, 21.982], [8.237, 13.666, 21.982]]}, "run_times": ["search of a film's placings with PET-MAD (128 atoms): 106 s on 16 vCPUs (AMD EPYC).", "r²SCAN+rVV10 relaxation of a slab, 5 runs (56 to 128 atoms): 96 to 771 s each on 16 vCPUs (AMD EPYC, Intel Xeon).", "r²SCAN+rVV10 levels of a slab (128 atoms): 136 s on 16 vCPUs (AMD EPYC)."]}